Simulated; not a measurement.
{"series": "Crystals of M(C5H12N2S)(CO)5 (C5H12N2S is CN(C)C(=S)N(C)C)", "what_changes": "the metal M, or the crystal's form", "about": "These values are gathered from the members' own records, and the series may have further members that aren't given here. A pair of members is compared in the methods that have both. The methods disagree on it if two put it in opposite orders, each by more than any stated margin, and it's otherwise too close to tell if one is within that margin. Signs are counted likewise. A percentage is null where the mean size is within the margin. Agreement between methods doesn't show that they're right.", "quantities": [{"quantity": "the static energy of sublimation, in kJ/mol", "methods_and_checks": ["Plane-wave PAW DFT in VASP 6.6.1, at 520 eV, without spin–orbit coupling. rev-vdW-DF2 relaxed the crystal, with its cell and in its starting symmetry unless a mode at Γ proved clearly unstable, and the free molecule. r²SCAN-D4, r²SCAN+rVV10 and, in all but the dearest crystals, PBE0-D4 are single points on those structures. The compound is taken to stay this crystal and to evaporate whole: melting, other crystal forms, the loss of a ligand and decomposition weren't calculated, so a value doesn't show that it can be sublimed. In a check against measurements, rev-vdW-DF2 met our marks for enthalpies and temperatures, but missed our mark for changes between like compounds. They're mostly halides, carbonyls, cyclopentadienyls and β-diketonates, with no amide or alkoxide. Some vibrations, single points and gases' shapes were redone after its first scores. On 69 measured crystals the enthalpy's mean error was 13% in rev-vdW-DF2, 13% in r²SCAN-D4, 19% in r²SCAN+rVV10 and 11% in PBE0-D4, with biases of +8%, +3%, +17% and +3%. Part of that is the measurements', as two of one compound differ by 13% on average, in the 39 that have several. In rev-vdW-DF2 the change between 92 like pairs was off by 14 kJ/mol (81% of its mean size), with the right sign in 40 of the 53 changes of 10 kJ/mol or more. On 29, the kelvins at which a measured pressure is reached were off by 8%, 12%, 8% and 12%, in that order of methods, and the pressures by a mean 1.0, 1.6, 1.0 and 1.7 powers of ten. For the 16 metal-organics, hypothetical packings included, log10 of the calculated pressure over the measured one averaged +1.2, +1.9, +0.1 and +2.4, and 9 M(acac)3's entropies of sublimation were 12 to 20% too high, which r²SCAN+rVV10's high enthalpies offset. Hypothetical packings were off by 24% in 25 enthalpies and 15% in 6 temperatures, in rev-vdW-DF2. The worst temperature, ZrBr4's, was off by -44%."], "members": [{"member": "Mo(C5H12N2S)(CO)5 in P2_1/c, COD 4084329", "rev-vdW-DF2": 130.6, "r²SCAN-D4": 123.3, "r²SCAN+rVV10": 140.2, "PBE0-D4": 118.7}, {"member": "W(C5H12N2S)(CO)5 in P2_1/c, COD 4084331", "rev-vdW-DF2": 134.1, "r²SCAN-D4": 128.2, "r²SCAN+rVV10": 144.2, "PBE0-D4": 125.8}], "agreement": {"margin": 2.0, "all methods": {"on_each_member's_sign": {"agree": 2, "disagree": 0}, "on_each_pair's_order": {"agree": 1, "disagree": 0}}, "r²SCAN-D4 against rev-vdW-DF2": {"on_each_member's_sign": {"agree": 2, "disagree": 0}, "on_each_pair's_order": {"agree": 1, "disagree": 0}, "mean_difference": -6.6, "mean_absolute_difference_as_percent_of_the_mean_size": 5.0, "mean_absolute_difference_in_changes_between_members_as_percent_of_their_mean_size": 40.0}, "r²SCAN+rVV10 against rev-vdW-DF2": {"on_each_member's_sign": {"agree": 2, "disagree": 0}, "on_each_pair's_order": {"agree": 1, "disagree": 0}, "mean_difference": 9.85, "mean_absolute_difference_as_percent_of_the_mean_size": 7.4, "mean_absolute_difference_in_changes_between_members_as_percent_of_their_mean_size": 14.3}, "PBE0-D4 against rev-vdW-DF2": {"on_each_member's_sign": {"agree": 2, "disagree": 0}, "on_each_pair's_order": {"agree": 1, "disagree": 0}, "mean_difference": -10.1, "mean_absolute_difference_as_percent_of_the_mean_size": 7.6, "mean_absolute_difference_in_changes_between_members_as_percent_of_their_mean_size": 102.9}}}, {"quantity": "the temperature at which the crystal's vapour pressure is 133 Pa, in K", "methods_and_checks": ["Plane-wave PAW DFT in VASP 6.6.1, at 520 eV, without spin–orbit coupling. rev-vdW-DF2 relaxed the crystal, with its cell and in its starting symmetry unless a mode at Γ proved clearly unstable, and the free molecule. r²SCAN-D4, r²SCAN+rVV10 and, in all but the dearest crystals, PBE0-D4 are single points on those structures. The compound is taken to stay this crystal and to evaporate whole: melting, other crystal forms, the loss of a ligand and decomposition weren't calculated, so a value doesn't show that it can be sublimed. Every method shares rev-vdW-DF2's harmonic vibrations. The crystal has no thermal expansion or disorder, which overstates the entropy of sublimation and the pressure. The gas is ideal, with one conformer and any mirror image. Above its melting point the real pressure is the liquid's, which is lower. In a check against measurements, rev-vdW-DF2 met our marks for enthalpies and temperatures, but missed our mark for changes between like compounds. They're mostly halides, carbonyls, cyclopentadienyls and β-diketonates, with no amide or alkoxide. Some vibrations, single points and gases' shapes were redone after its first scores. On 69 measured crystals the enthalpy's mean error was 13% in rev-vdW-DF2, 13% in r²SCAN-D4, 19% in r²SCAN+rVV10 and 11% in PBE0-D4, with biases of +8%, +3%, +17% and +3%. Part of that is the measurements', as two of one compound differ by 13% on average, in the 39 that have several. In rev-vdW-DF2 the change between 92 like pairs was off by 14 kJ/mol (81% of its mean size), with the right sign in 40 of the 53 changes of 10 kJ/mol or more. On 29, the kelvins at which a measured pressure is reached were off by 8%, 12%, 8% and 12%, in that order of methods, and the pressures by a mean 1.0, 1.6, 1.0 and 1.7 powers of ten. For the 16 metal-organics, hypothetical packings included, log10 of the calculated pressure over the measured one averaged +1.2, +1.9, +0.1 and +2.4, and 9 M(acac)3's entropies of sublimation were 12 to 20% too high, which r²SCAN+rVV10's high enthalpies offset. Hypothetical packings were off by 24% in 25 enthalpies and 15% in 6 temperatures, in rev-vdW-DF2. The worst temperature, ZrBr4's, was off by -44%."], "members": [{"member": "Mo(C5H12N2S)(CO)5 in P2_1/c, COD 4084329", "rev-vdW-DF2": 401.0, "r²SCAN-D4": 377.0, "r²SCAN+rVV10": 432.0, "PBE0-D4": 362.0}, {"member": "W(C5H12N2S)(CO)5 in P2_1/c, COD 4084331", "rev-vdW-DF2": 412.0, "r²SCAN-D4": 393.0, "r²SCAN+rVV10": 445.0, "PBE0-D4": 385.0}], "agreement": {"margin": 5.0, "all methods": {"on_each_member's_sign": {"agree": 2, "disagree": 0}, "on_each_pair's_order": {"agree": 1, "disagree": 0}}, "r²SCAN-D4 against rev-vdW-DF2": {"on_each_member's_sign": {"agree": 2, "disagree": 0}, "on_each_pair's_order": {"agree": 1, "disagree": 0}, "mean_difference": -21.5, "mean_absolute_difference_as_percent_of_the_mean_size": 5.3, "mean_absolute_difference_in_changes_between_members_as_percent_of_their_mean_size": 45.5}, "r²SCAN+rVV10 against rev-vdW-DF2": {"on_each_member's_sign": {"agree": 2, "disagree": 0}, "on_each_pair's_order": {"agree": 1, "disagree": 0}, "mean_difference": 32.0, "mean_absolute_difference_as_percent_of_the_mean_size": 7.9, "mean_absolute_difference_in_changes_between_members_as_percent_of_their_mean_size": 18.2}, "PBE0-D4 against rev-vdW-DF2": {"on_each_member's_sign": {"agree": 2, "disagree": 0}, "on_each_pair's_order": {"agree": 1, "disagree": 0}, "mean_difference": -33.0, "mean_absolute_difference_as_percent_of_the_mean_size": 8.1, "mean_absolute_difference_in_changes_between_members_as_percent_of_their_mean_size": 109.1}}}]}